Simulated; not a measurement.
{"formula": "Rb3LiMn2Cl8", "space_group": "P-3m1", "property": "relaxed structure and formation energy", "method": {"name": "r²SCAN+U+rVV10 (U = 1.7 eV on Mn)", "program": "dft", "known_error": "On oxides and halides with a U in our tests, it missed measured formation enthalpies by 0.03 eV per atom and volumes by 2% on average. Its competing phases and elements may have used any of our builds. Put on one zero, their energies agreed within 0.13 meV per atom in nine of ten, but about one magnetic run in fifty ended in another state."}, "notes": ["A learned potential took the relaxation's first steps, and DFT finished it. No distortion of lower symmetry was looked for, except any that an order of spins or orbitals brings, so the crystal may be unstable against one.", "The hull is built from a list of measured and predicted phases of these elements, in the same method. Most of those were relaxed by a learned potential and then loosely by DFT, which in a few left the potential's cell as it was.", "The energies of the metals with a U, and of O₂, F₂ and Cl₂, each have a shift that is fitted to measured formation enthalpies.", "A label such as Rb1 counts that element's sites, in the structure's order.", "The formation energy is relative to bcc Rb, bcc Li, Mn's fitted energy and Cl₂'s fitted energy.", "Our list of phases has no other structure of this formula, so none was compared.", "Its gap is called direct or indirect in the zone of the magnetic cell, which is twice as large as the crystal's primitive cell and folds its bands.", "In our tests on five chlorides and bromides, the gap in r²SCAN with a U was up to 1.5 eV too narrow.", "r²SCAN+U+rVV10 can choose the wrong magnetic order, or give one to a crystal that really has none."], "structure": {"cell": {"a": 7.065, "c": 9.139}, "sites": [["Rb", "1a", 0, 0, 0], ["Rb", "2d", "1/3", "2/3", 0.3841], ["Li", "1b", 0, 0, 0.5], ["Mn", "2d", "1/3", "2/3", 0.7936], ["Cl", "2d", "1/3", "2/3", 0.0454], ["Cl", "6i", 0.1609, 0.8391, 0.6766]], "relaxed_in": "r²SCAN+U+rVV10 (U = 1.7 eV on Mn)", "before_relaxation": {"source": "a calculated one from the Alexandria database", "space_group": "P-3m1", "cell": {"a": 7.263, "c": 9.289}, "sites": [["Rb", "1a", 0, 0, 0], ["Rb", "2d", "1/3", "2/3", 0.3722], ["Li", "1b", 0, 0, 0.5], ["Mn", "2d", "1/3", "2/3", 0.7834], ["Cl", "2d", "1/3", "2/3", 0.0301], ["Cl", "6i", 0.163, 0.837, 0.6752]]}}, "values": {"formation_energy_eV_per_atom": -1.941, "energy_above_hull_meV_per_atom": 61, "band_gap_eV": 4.6, "gap_is_direct": false, "least_direct_gap_eV": 4.63, "density_g_per_cm3": 2.76, "volume_Å3_per_atom": 28.22, "magnetic_order": "antiferromagnetic", "kind_of_order_is_decided_in_this_method": true, "net_moment_μB_per_formula_unit": 0.0, "dimensions_of_bonding": 3, "is_polar": false, "nearest_neighbours_Å": {"Mn–Cl": 2.3, "Li–Cl": 2.55, "Rb–Cl": 3.1}, "neighbours": {"Rb1": "12 Cl (6 at 3.55 and 6 at 4.10 Å) [distorted RbCl₁₂ icosahedron]", "Rb2": "10 Cl (1 at 3.10, 3 at 3.41 and 6 at 3.58 Å)", "Li": "6 Cl at 2.55 Å [LiCl₆ octahedron, angles 84 to 96°]", "Mn": "4 Cl (1 at 2.30 and 3 at 2.37 Å) [MnCl₄ tetrahedron, angles 101 to 117°]", "Cl1": "1 Mn at 2.30 Å and 4 Rb (1 at 3.10 and 3 at 4.10 Å)", "Cl2": "1 Mn at 2.37 Å, 1 Li at 2.55 Å and 4 Rb (1 at 3.41, 1 at 3.55 and 2 at 3.58 Å)"}, "shortest_distances_of_other_pairs_Å": {"Rb–Mn": 3.74}, "lowest_mixture_of_other_formulas": [{"formula": "Rb3Mn2Cl7", "space_group": "I4/mmm", "share_of_atoms": 0.857, "formation_energy_eV_per_atom": -1.992, "structure_is_from": "the Materials Project"}, {"formula": "LiCl", "space_group": "Fm-3m", "share_of_atoms": 0.143, "formation_energy_eV_per_atom": -2.07, "structure_is_from": "the Materials Project"}], "energy_above_that_mixture_meV_per_atom": 61}, "notes_on_the_results": {"notes": ["Through its 6 Cl, Li shares corners with 6 Mn. Through its 4 Cl, Mn shares corners with 3 Li. That count leaves out Rb.", "Occupations of the d shells' natural orbitals, out of 1 for each spin, with U = 1.7 eV on Mn: Mn, majority 1.00 × 2, 0.99 × 3 and minority 0.08 × 3, 0.04 × 2."]}, "run_times": {"relaxation_and_ground_state": ["The learned potential PET-OMat, first guess at the structure, which DFT may not use (14 atoms): 11 s on 4 vCPUs (Intel Xeon).", "r²SCAN+U+rVV10 single point, 7 runs (spin-polarised): from 11 s (14 atoms, 18 k-points, light settings) to 27 s (14 atoms, 48 k-points, light settings) on 4 vCPUs (Intel Xeon), summing to 1.8 min.", "r²SCAN+U+rVV10 single point, 7 runs (spin-polarised): from 6 s (28 atoms, 18 k-points, light settings) to 12 s (28 atoms, 72 k-points) on 16 vCPUs, summing to 53 s.", "r²SCAN+U+rVV10 relaxation (14 atoms, 36 k-points, spin-polarised, 6 steps): 15 s on 16 vCPUs (Intel Xeon).", "r²SCAN+U+rVV10 single point with band energies, 2 runs (28 atoms, 72 k-points, spin-polarised): 28 s (bands at 12 k-points) and 90 s (bands at 59 k-points) on 16 vCPUs (Intel Xeon).", "Together these used 58 vCPU-minutes."]}}